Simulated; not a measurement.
{"formula": "Fe2O3", "space_group": "Ia-3", "property": "effective masses", "method": {"name": "r²SCAN+U without spin–orbit coupling or phonons, as the bare bands' conductivity masses, averaged over each edge's carriers at 300 K", "program": "The DFT code and BoltzTraP2 26.3.1"}, "notes": ["The distance to the next band is the least at one k-point, among the states within 0.1 eV of the edge.", "The masses are averaged over magnetic domains.", "The moments are held in their order, which a real crystal may have lost at 300 K. Another order, even of nearly the same energy, can halve or double a heavy mass.", "These masses can depend strongly on the U, and with the same U two codes differed by a quarter in one of our tests. Real carriers in such a crystal may hop as small polarons, which are left out.", "The remaining notes are on the crystal's structure and ground state.", "A real form can lie above another if it is made at high pressure or temperature. DFT can also misrank two forms, as r²SCAN puts rutile above anatase, and hcp Co above bcc.", "In our tests on oxides, the gap in r²SCAN with a U missed measured ones by 0.5 eV on average, and was about as often too wide as too narrow.", "r²SCAN+U can choose the wrong magnetic order, or give one to a crystal that really has none."], "caution": "Some of these results are doubtful; see the notes after them.", "structure": {"cell": {"a": 9.422}, "sites": [["Fe", "8a", 0, 0, 0], ["Fe", "24d", 0.284, 0, 0.25], ["O", "48e", 0.0944, 0.1424, 0.6314]], "relaxed_in": "r²SCAN+U (U = 2.5 eV on Fe)", "starting_structure": "a calculated one from the Materials Project"}, "values": {"electron_mass_mₑ": 32, "electron_density_of_states_mass_mₑ": 18, "effective_density_of_conduction_states_at_300_K_per_cm3": 1.9e+21, "distance_to_the_next_conduction_band_of_its_spin_eV": 0.0, "hole_mass_mₑ": 6.6, "hole_density_of_states_mass_mₑ": 8.4, "effective_density_of_valence_states_at_300_K_per_cm3": 6.2e+20, "distance_to_the_next_valence_band_of_its_spin_eV": 0.0}, "ground_state": {"method": "r²SCAN+U", "program": "dft", "energy_above_hull_meV_per_atom": 39, "magnetic_order": "antiferromagnetic"}, "notes_on_the_results": {"notes": ["The magnetic cell is twice as large as the crystal's primitive cell. That folds the bands, so the next band can be the same one, brought from another wavevector.", "The remaining notes are on the crystal's structure and ground state.", "The crystal lies 39 meV per atom above another structure of this formula, a measured one (COD 2101167) in space group R-3c.", "In its magnetic order, a distortion strains the crystal by up to 0.6% and shifts atoms by up to 0.04 Å, which is averaged out in the structure that is given."], "on_the_method": {"known_error": "We have no test on magnets or on bands as narrow as its electrons' and holes', whose masses depend strongly on the functional and the U, and whose real carriers often hop as small polarons."}}, "run_times": {"this_property": ["r²SCAN+U single point with band energies, 10 runs (80 atoms, 54 k-points, spin-polarised): from 71 s (bands at 2 k-points) to 11 min (bands at 108 k-points) on 16 vCPUs (AMD EPYC), summing to 67 min.", "BoltzTraP2, band interpolation and Boltzmann transport (80 atoms, 84 bands, 177 irreducible k-points): 11 s on 4 vCPUs (AMD EPYC).", "Together these used 18 vCPU-hours."]}}